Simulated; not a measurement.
{"formula": "NiCu", "space_group": "R-3m", "property": "Bader charges", "method": {"name": "r²SCAN, with Bader's analysis of the density", "program": "our DFT code", "known_error": "In our tests on over 100 crystals, our DFT code's and VASP's mean charges of an element differed by 0.01 e in the median, and by about 0.3 e at most, in perchlorates, where our DFT code's match a calculation with all the electrons."}, "notes": ["A Bader charge is not an oxidation state: in a salt it's usually smaller, and in an alloy it also counts how the atoms share the space.", "Our own script averages the atoms' charges, and gives any maximum of the density on a bond between two like atoms of a non-metal or metalloid to those atoms.", "Electrons between the atoms, as in an electride, count as an atom's unless the density has a maximum there."], "caution": "The crystal's structure or ground state is in some doubt; see the notes after the results.", "values": {"mean_charges_e": {"Ni": -0.05, "Cu": 0.05}, "mean_basin_volumes_Å3": {"Ni": 11.1, "Cu": 10.7}}, "structure": {"cell": {"a": 2.481, "c": 12.243}, "sites": [["Ni", "3a", 0, 0, 0], ["Cu", "3b", 0, 0, 0.5]], "relaxed_in": "r²SCAN", "starting_structure": "a calculated one from the Materials Project"}, "ground_state": {"method": "r²SCAN", "program": "our DFT code", "energy_above_hull_meV_per_atom": 39, "magnetic_order": "antiferromagnetic", "kind_of_order_is_decided_in_this_method": false}, "notes_on_the_results": {"notes": ["The remaining notes are on the crystal's structure and ground state.", "The magnetic order is undecided, since the lowest states are too close to rank with confidence. DFT often gives a metal weak moments that the real one lacks, so this one's may not be real."]}, "run_times": {"this_property": ["Our DFT code, r²SCAN single point with Bader charges (4 atoms, 5,292 k-points, spin-polarised): 28 s on 16 vCPUs (AMD EPYC)."]}}